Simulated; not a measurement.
{"formula": "Sr2ZnN2", "space_group": "I4/mmm", "property": "point defect", "of": {"defect": "Zn on Sr's site"}, "method": {"name": "HSE06 supercell at one k-point, with the atoms held where r²SCAN left them after a search in PBEsol, and corrected for its size", "program": "VASP 6.6.1, with our DFT code for the band gap and the permittivities, and pydefect 0.10.1 for the correction", "known_error": "This sort of defect wasn't checked systematically, but donors' levels deeper than 0.1 eV were 0.3 eV from measured ones on average, and anion vacancies' 0.5 eV."}, "notes": ["An electron that might trap itself beside it wasn't sought. Only the nearest neighbours are listed, so longer bonds may be left out.", "The remaining notes are on the crystal's structure and ground state.", "The gap in r²SCAN is typically 20 to 30% too narrow, by our tests."], "structure": {"cell": {"a": 3.853, "c": 12.773}, "sites": [["Sr", "4e", 0, 0, 0.3415], ["Zn", "2a", 0, 0, 0], ["N", "4e", 0, 0, 0.1425]], "relaxed_in": "r²SCAN", "starting_structure": "a measured one from the Crystallography Open Database"}, "values": {"host_band_gap_eV": 1.67, "stable_charges": [0], "transition_levels": []}, "ground_state": {"method": "r²SCAN", "program": "our DFT code", "energy_above_hull_meV_per_atom": 0, "magnetic_order": "none"}, "notes_on_the_results": {"notes": ["Charges from +2 to −2 were calculated, in a supercell of 60 atoms whose images lie 10.9 Å apart. There, at one mean-value k-point, away from Γ, VASP relaxed 18 defect structures with PBEsol, and then, with r²SCAN, the best at each charge that the defect held. A relaxation stops, often at its first step in the second functional, once it is predicted to gain under 4 meV more in the first or 8 meV in the second, and that gain is counted. One that runs out of steps may have up to 50 meV left. The size correction (after Kumagai and Oba) uses a static permittivity of 15.4.", "VASP then ran HSE06 on two of the defect's structures and on the perfect cell, with the atoms held. Those are the states that were stable in r²SCAN or might become so, and the hybrid hasn't tested any other charge. The valence-band top is the perfect cell's highest level, moved by r²SCAN's step from its k-point to the true top, and the gap of 1.7 eV is HSE06's by our DFT code.", "The defect is neutral at every Fermi level, with no level found in the gap. No positive state was found to be stable in the gap. No negative state was found to be stable in the gap (though the crossing (0/−1) lies only 0.41 eV inside the conduction band).", "Counting from the valence-band top, the study from r²SCAN's energies, in the same gap, has no level in the gap.", "At a charge of 0, it has 3 N at 2.05 to 2.08 Å, where Sr had 5 N at 2.54 to 2.73 Å (of which 2 N are now 3.64 Å away), and lies 0.9 Å off the site."]}, "run_times": {"this_property": ["Our DFT code, r²SCAN single point (5 atoms, 100 k-points): 5 s on 4 vCPUs (AMD EPYC).", "Our DFT code, HSE06 single point with band energies (5 atoms, 147 k-points, bands at 3 k-points): 39 s on 16 vCPUs (AMD EPYC).", "Our DFT code, r²SCAN single point with band energies (5 atoms, 243 k-points, bands at 4 k-points): 7 s on 4 vCPUs (AMD EPYC).", "Our DFT code, r²SCAN DFPT Γ-point phonons, permittivity and Born charges with their ground state (5 atoms, 243 k-points, further k-points of its own for the field's response): 18 s on 16 vCPUs (AMD EPYC).", "pydefect, finite-size charge corrections, 21 runs: 2 to 3 s each on 4 vCPUs, summing to 51 s.", "Its runs, timed or not, include those on the perfect crystal, and the semilocal search for the defect's structures."]}}